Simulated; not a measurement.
{"formula": "Nb3AuGa", "space_group": "P2_13", "property": "electric field gradients and quadrupole couplings", "method": {"name": "r²SCAN", "program": "dft", "known_error": "These runs use's own PAW data, which differ from the ground state's."}, "notes": ["The gradients are for atoms at rest. Vzz is the tensor's principal value of largest size. A coupling is the size of eQVzz/h, for the isotope's tabulated quadrupole moment Q (Stone, IAEA, INDC(NDS)-0833, 2021).", "Spin–orbit coupling is left out, which can move the gradients at and beside Au. In our tests it moved some heavy elements' by next to nothing, and Bi's in Bi₂Se₃ by over half."], "caution": "Some of these results are doubtful; see the notes after them.", "structure": {"cell": {"a": 6.988}, "sites": [["Nb", "12b", 0.0436, 0.1324, 0.7972], ["Au", "4a", 0.5648, 0.5648, 0.5648], ["Ga", "4a", 0.1861, 0.1861, 0.1861]], "relaxed_in": "r²SCAN", "starting_structure": "a calculated one from the Open Quantum Materials Database"}, "values": {"sites": {"Nb": {"Vzz_1e21_V_per_m2": 4.97, "asymmetry": 0.87, "isotope": "93Nb", "quadrupole_coupling_size_MHz": 38.5, "highest_NQR_line_MHz": 6.0}, "Au": {"Vzz_1e21_V_per_m2": -14.9, "asymmetry": 0.0, "Vzz_axis": "along ⟨111⟩", "isotope": "197Au", "quadrupole_coupling_size_MHz": 198, "highest_NQR_line_MHz": 98.8}, "Ga": {"Vzz_1e21_V_per_m2": -3.79, "asymmetry": 0.0, "isotope": "69Ga", "quadrupole_coupling_size_MHz": 15.7, "highest_NQR_line_MHz": 7.85}}}, "ground_state": {"method": "r²SCAN", "program": "dft", "energy_above_hull_meV_per_atom": 88, "magnetic_order": "none"}, "notes_on_the_results": {"notes": ["Among the atoms of Au, Vzz lies along 4 different directions.", "By Löwdin's projections in the DFT code, Au's d orbitals hold 9.43 electrons, and dxy + dx²−y² − (dxz + dyz)/2 − dz² is −0.01, with z along the axis of Vzz. These counts move charge from anions to cations, so they compare only between sites with like neighbours, and to about 0.03 electron. A positive imbalance makes Vzz more positive, but uneven p orbitals, which aren't counted, often outweigh it.", "The gradient at Au is less sure than the known error says. Those of linear gold(I) were 11 to 38% too small, and those of square-planar gold(III) up to 1.9 mm/s off, most of all where the measured one is near zero.", "At Nb and Ga, a coarser mesh of k-points may change the gradient by up to a quarter, or by 0.04 × 10²¹ V/m² where it is small.", "Where the asymmetry is near 1, Vzz's sign and axis say little."]}, "run_times": {"this_property": ["r²SCAN single point with electric field gradients (20 atoms, 9×9×9 k-mesh): 2.6 min on 4 vCPUs (Intel Xeon).", "r²SCAN single point with electric field gradients on a coarser k-mesh as a check (20 atoms, 250 k-points): 1.9 min on 4 vCPUs (Intel Xeon).", "r²SCAN single point (20 atoms, 250 k-points): 73 s on 4 vCPUs (Intel Xeon).", "Together these used 23 vCPU-minutes."]}}